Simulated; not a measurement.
{"formula": "Zr4SiC2P", "space_group": "P-6m2", "property": "optical response and colour of a metal", "method": {"name": "r²SCAN", "program": "dft", "known_error": "In our tests on 21 metals, its reflectance near 633 nm missed the measured one by 4 percentage points in the median, but by 19 to 28 in copper, TiN and AuAl₂, and in an earlier test by 38 in VN."}, "notes": ["The spectrum is that of independent particles, without local fields or spin–orbit coupling. The free electrons' damping isn't calculated, but taken as 0.1 eV. The transitions between bands are smeared by 0.1 eV, and their lifetimes, which would smooth peaks and dips, are left out.", "A reflectance is a flat surface's at normal incidence, and the colour is that of its mirror reflection in daylight. They and ε are means over polarisations. The film is free-standing and has that mean ε, and the sunlight is AM1.5G. The sphere is far smaller than the wavelength, and a value for a range is a mean over photon energy. The dip is the lowest clear local minimum from 390 to 750 nm, and its place is only rough.", "The lowest plasmon is taken as the first energy at which ε₁ rises through zero with an ε₂ under 2, or under 5 if that zero is sharp. The strongest peak of energy loss can lie far higher. Over 8 eV ε₁ often grazes zero, so the plasmon can be many eV wide, and another zero could have counted. Its energy hasn't been tested against measurement."], "structure": {"cell": {"a": 3.404, "c": 12.797}, "sites": [["Zr", "2g", 0, 0, 0.3608], ["Zr", "2h", "1/3", "2/3", 0.1607], ["Si", "1a", 0, 0, 0], ["C", "2i", "2/3", "1/3", 0.2592], ["P", "1d", "1/3", "2/3", 0.5]], "relaxed_in": "r²SCAN", "starting_structure": "a calculated one from the Open Quantum Materials Database"}, "values": {"unscreened_plasma_energy_of_free_electrons_eV": 3.17, "least_unscreened_plasma_energy_over_polarisations_eV": 1.75, "polarisation_of_plasmon_and_onset": "across c", "lowest_plasmon_eV": 18.68, "interband_onset_eV": null, "reflectance_percent": {"450 nm": 43, "550 nm": 48, "633 nm": 57, "650 nm": 59}, "permittivity_at_633_nm": {"ε1": -3.2, "ε2": 19}, "dip_in_reflectance": {"wavelength_nm": 420, "reflectance_percent": 42}, "interband_ε2": {"0.5 eV": 34, "0.75 eV": 27, "1 eV": 27, "1.25 eV": 24, "1.5 eV": 27, "2 eV": 17, "3 eV": 14, "5 eV": 8.6}, "plasmonic_quality_−ε1/ε2_at_633_nm": 0.17, "colour_CIELAB": {"L*": 76, "a*": 4, "b*": 6, "C*": 7}, "sunlight_absorbed_by_an_opaque_piece_percent": 47, "daylight_through_a_10_nm_film_percent": 29, "width_of_hyperbolic_range_eV": 0.06, "absorption_of_a_small_sphere_in_water_um2_per_um3": {"400 to 700 nm": 14, "700 to 1350 nm": 4.0}, "mean_interband_ε2_from_800_to_2500_nm": 27}, "ground_state": {"method": "r²SCAN", "program": "dft", "energy_above_hull_meV_per_atom": 98, "magnetic_order": "none"}, "notes_on_the_results": {"notes": ["The free electrons' plasma energy is 3.17 eV (3.7 across c and 1.8 along c). The plasmon is given for light polarised across c, where the crystal conducts best. That polarisation's ε₁ first rises through zero at 0.64 eV, but with an ε₂ of 22 that is too damped to count as a plasmon. The lowest zero that is sharp, or has little loss, is the plasmon at 18.68 eV.", "Up to 8 eV, the mean ε₂ of the transitions between bands has local peaks of 32 at 0.6 eV, 34 at 1.6 eV and 17 at 3.2 eV. For light polarised across c, the ε₂ of the transitions between bands is already over 1 at 0.3 eV, the lowest energy that is looked at, so no onset is given. A clear window, in which it stays under 1 just above the plasmon, is looked for only where the plasmon lies under 5 eV.", "At 633 nm, by axis, ε is −9.2 + 20i across c and 9.0 + 16i along c. Depending on the polarisation, it reflects 64% across c and 44% along c, a contrast of 20 points.", "The absorption of a small sphere of it in water has no strong, clear peak between 0.5 and 5 eV, but rises to 50 μm² per μm³ by 5 eV. The sphere's plasmon needs ε₁ near −3.5 and a small ε₂.", "From 0.31 eV to 0.37 eV the crystal is hyperbolic: ε₁ is negative for one polarisation and positive for another, and in both larger in size than ε₂. The loss matters least at 0.34 eV, where ε is −59 + 48i across c and 41 + 33i along c. Its lower end is set by the positive ε₁, and just beyond it ε is 31 + 33i along c. Its upper end is set by the negative ε₁, and just beyond it ε is −42 + 44i across c."]}, "run_times": {"this_property": ["r²SCAN single point with independent-particle optics (8 atoms, 676 k-points, 92 bands, k·p interpolation between the k-points): 30 s on 4 vCPUs (AMD EPYC)."]}}